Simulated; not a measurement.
{"step": "Al(CH3CH(CH3)O)Cl* → AlCl* + CH3CH(CH3)O*", "face": "γ-TiAl(110)", "about": "Part of a network of reactions for the thermal atomic layer deposition of TiAl on itself. The slab was cut from the crystal at rev-vdW-DF2's lattice (a = 2.808, c = 4.064 Å), and is 8.4 Å thick, with its lowest 57% of atoms held and Al outermost. Its indices are those of the usual four-atom cell, whose a is √2 times that one. In rev-vdW-DF2 it had the lowest surface energy, by only 1 to 3%, of 8 endings of 5 low-index faces that aren't polar, each in its smallest cell, at chemical potentials midway between those of the film's equilibria with its two neighbouring solids. In rev-vdW-DF2's tests of this slab with Cl, CO and an adatom, a finer k-mesh than the energies' moved an energy of adsorption by up to 0.02 eV (1.3%), a wider cell (where the site was the same) by 0.02 eV (1.4%), and more held layers by 0.09 eV (6.0%), where the percentages are of those energies' mean size. The film is taken to be this form of the crystal, though it may grow in another, or be amorphous. The clean slab has no moment in rev-vdW-DF2, but r²SCAN+rVV10 has a magnetic state that is 5 meV an atom lower, which isn't used.", "method": "Plane-wave PAW DFT in our DFT code. rev-vdW-DF2 made the structures and vibrations, from starts that learned potentials proposed, and r²SCAN+rVV10, optB88-vdW and RPBE are single points on those structures. optB88-vdW is close kin to rev-vdW-DF2, so their agreement shows little, and RPBE has no dispersion, so it binds large fragments too weakly. A star marks what is adsorbed. Each fragment is alone in its cell on a clean face, where a film that grows is crowded and rough. Energies are electronic, with no zero-point energy unless they say so. The slab is Al48Ti36, with its lowest 48 atoms held, in a cell of 1.37 nm² by 27.5 Å, with a dipole correction. Its k-mesh is 2×2 shifted for structures and 3×3 for energies, which are extrapolated from a Gaussian smearing of 0.2 eV. Each energy had a search for lower electronic states. rev-vdW-DF2's also tested for a magnet, and the other methods have spin only where it found one. Wavenumbers are with the slab held still, so by the reduced mass the stretch of a bond to one of its atoms is too low, by up to about half where that atom is much the lighter. Reactants and products are each at their lowest found, and apart, from runs that aren't among those timed here. Atoms count as bonded within 1.22 times the sum of their covalent radii plus 0.1 Å, and hollows of different stacking aren't told apart.", "search": "The learned potential PET-MAD began 18 scans and 40 guesses with the bonds half made, and refined the lowest, which it also tried at 24 other places. Another learned potential climbed from 32 copies of the lowest tops. DFT tried 4 of the lowest paths, and a lower one may exist. Moves between sites and conformers are taken to be faster than the step. One calculator jumped between all these structures, which is the likely cause of any warning on its trajectory's energy.", "known_errors": ["Against 15 barriers of small molecules on Ru, Rh, Ir and NiAl, derived from measurements (three are those of functionals that match molecular beams, one of them RPBE), the mean absolute error was 0.41 eV (46% of the mean size) in rev-vdW-DF2, 0.50 (55%) in r²SCAN+rVV10, 0.35 (39%) in optB88-vdW and 0.16 (18%) in RPBE. On average rev-vdW-DF2 put the 7 from the gas 0.56 eV (77%) too low, the 5 splittings on the surface 0.29 eV (31%) too low and the 3 recombinations 0.28 eV (22%) too high. In rev-vdW-DF2, 29 differences between them of over 0.2 eV (0.87 on average) were 58% off, and 86% had the right sign. So rev-vdW-DF2 missed our pass mark (0.2 eV and 25%, with differences under 50% off and 85% right in sign). RPBE met it. Trends between faces are barely tested. No measured case had a halogen, a precursor or a large ligand, or was on Mo or a silicide.", "In all 26 whole reactions that were checked against tabulated enthalpies (of metal halides, carbonyls and RuO₄), all four methods put the way from the gaseous precursor to the film too far uphill, by a mean 1.6 to 1.9 eV a molecule (47% to 57% of the mean size). Their spread doesn't show this error, and how it's shared among the steps is unknown.", "A random 162 steps were searched again on PET-MAD alone, about three times as hard and from another seed. In rev-vdW-DF2 its top was over 0.1 eV lower (about 14% of a typical barrier) in 24, and that much higher in 11. Only 10 of the lower ones were converged saddles that lead to the products, and those were at most 0.5 eV lower.", "As a test of the program alone, VASP made r²SCAN+rVV10 single points on the same structures for 1099 steps of smaller fragments without spin. Its barriers differed from our DFT code's by a mean 0.004 eV (0.6% of their mean size), and by at most 0.03."], "outcome": "The top is a saddle that was converged on DFT's forces, with a negative curvature along its mode. DFT relaxations from its two sides gave the structures before and after it. Those could stop at 0.05 eV/Å, so either may be a shelf and no true minimum.", "top_above_the_reactants_eV": {"rev-vdW-DF2": 0.61, "r²SCAN+rVV10": 0.74, "optB88-vdW": 0.63, "RPBE": 0.76, "range": "0.15 eV, 22% of their mean size (0.13 eV without RPBE)"}, "reaction_energy_eV": {"rev-vdW-DF2": 0.37, "r²SCAN+rVV10": 0.42, "optB88-vdW": 0.4, "RPBE": 0.37, "range": "0.05 eV, 13% of their mean size (0.05 eV without RPBE)", "signs": "agree"}, "rates": {"about": "By transition-state theory, at kT/h over the highest in free energy of the top and the two sides, with no tunnelling, diffusion or count of equivalent paths. Where two fragments meet, a constant is per site, and is to be multiplied by both coverages. The adsorbate's atoms vibrate harmonically on a rigid slab, with imaginary modes and those under 50 cm⁻¹ raised to that, which understates the entropy of what is loosely bound.", "°C": [200, 300, 400], "forward": {"rev-vdW-DF2_zero_point_change_to_the_top_eV": -0.02, "rev-vdW-DF2_prefactor_over_the_top_at_300_°C_per_s": "2.0e+12", "log10_rate_constant_per_s": {"rev-vdW-DF2": [6.0, 7.1, 7.9], "r²SCAN+rVV10": [4.7, 6.0, 7.0], "optB88-vdW": [5.9, 7.0, 7.8], "RPBE": [4.4, 5.8, 6.8], "range": [1.6, 1.3, 1.1], "range_without_RPBE": [1.3, 1.1, 0.9]}}, "backward": {"rev-vdW-DF2_zero_point_change_to_the_top_eV": 0.0, "rev-vdW-DF2_prefactor_over_the_top_at_300_°C_per_s": "8.0e+11", "log10_rate_constant_per_s": {"rev-vdW-DF2": [9.4, 9.8, 10.2], "r²SCAN+rVV10": [8.5, 9.1, 9.5], "optB88-vdW": [9.5, 9.9, 10.2], "RPBE": [7.8, 8.5, 9.0], "range": [1.7, 1.4, 1.2], "range_without_RPBE": [1.0, 0.8, 0.7]}}}, "in_rev-vdW-DF2": {"apart": {"Al(CH3CH(CH3)O)Cl*": "Al to 4 Al and 1 Ti; O to 1 Al", "AlCl*": "Al to 4 Al and 1 Ti", "CH3CH(CH3)O*": "O to 2 Al"}, "along_the_path": {"before": {"eV_against_the_top_on_the_structures_mesh": -0.29, "parting_Al1–O12_Å": 1.95, "bonded": "Al to 4 Al and 1 Ti; O to 2 Al"}, "top": {"eV_against_the_top_on_the_structures_mesh": 0.0, "parting_Al1–O12_Å": 2.91, "bonded": "Al to 2 Al and 2 Ti; O to 2 Al"}, "after": {"eV_against_the_top_on_the_structures_mesh": -0.28, "parting_Al1–O12_Å": 3.95, "bonded": "Al to 4 Al and 1 Ti; O to 2 Al"}}, "at_the_top": {"bonds_to_the_slab_Å": {"Al1–Al(s)": [2.55, 2.65], "Al1–Ti(s)": [2.73, 2.8], "O12–Al(s)": [1.92, 1.93]}, "own_bonds_Å": {"C2–C6": 1.52, "C6–C8": 1.52, "C6–O12": 1.47, "Al1–Cl13": 2.14}, "bader_charge_e": -1.62, "bader_charges_e": {"Al1": 0.18, "C2": 0.01, "C6": 0.42, "C8": 0.02, "O12": -1.45, "Cl13": -0.82}, "work_function_eV": {"clean": 4.29, "with_it": 4.22}, "d_band_centre_of_the_bonded_atoms_when_clean_eV": 1.13, "largest_move_of_a_slab_atom_Å": 0.33, "wavenumbers_cm-1": "60i 53 57 74 76 108 150 164 193 219 231 262 272 389 491 498 513 775 886 904 920 1075 1134 1155 1294 1321 1352 1366 1427 1432 1441 1452 2859 2928 2932 2996 2999 3020 3025", "structure_Å": "Al1 0.00 0.00 1.13; C2 3.62 0.22 3.19; H3 2.67 -0.15 3.59; H4 4.03 -0.52 2.49; H5 4.33 0.33 4.02; C6 3.43 1.57 2.50; H7 4.40 1.91 2.09; C8 2.85 2.63 3.41; H9 1.86 2.33 3.78; H10 2.75 3.59 2.88; H11 3.52 2.79 4.27; O12 2.54 1.41 1.34; Cl13 -0.15 0.06 3.27; Ti(s) 0.06 1.36 -1.32; Ti(s) 0.15 -1.38 -1.22; Al(s) 2.43 -0.05 0.08; Al(s) -2.26 -0.04 -0.05; Al(s) 2.15 2.78 0.07"}}, "run_times": ["a search for a fragment's poses with the learned potential PET-MAD (97 atoms): 985 s on 16 vCPUs (Intel Xeon).", "a search for a step's saddles with the learned potential PET-MAD (97 atoms): 906 s on 16 vCPUs (AMD EPYC).", "rev-vdW-DF2 search for a saddle and its ends in our DFT code, with the learned potential PET-MAD choosing the steps, 2 runs (97 atoms): 445 to 2,894 s each on 16 vCPUs (AMD EPYC).", "rev-vdW-DF2 relaxation of a slab in our DFT code (84 atoms): 24 s on 16 vCPUs (AMD EPYC).", "rev-vdW-DF2 single point on a slab in our DFT code, with a search for lower electronic states, 3 runs (84 to 97 atoms): 22 to 440 s each on 16 vCPUs (AMD EPYC, Intel Xeon).", "r²SCAN+rVV10 single point on a slab in our DFT code, with a search for lower electronic states, 2 runs (84 to 97 atoms): 122 to 482 s each on 16 vCPUs (AMD EPYC, Intel Xeon).", "optB88-vdW single point on a slab in our DFT code, with a search for lower electronic states, 2 runs (84 to 97 atoms): 37 to 152 s each on 16 vCPUs (AMD EPYC, Intel Xeon).", "RPBE single point on a slab in our DFT code, with a search for lower electronic states, 2 runs (84 to 97 atoms): 27 to 59 s each on 16 vCPUs (AMD EPYC).", "searches for saddles and their ends with a learned potential, and not DFT (97 atoms): 33 s on one shared H100.", "rev-vdW-DF2 force constants of an adsorbate by finite differences in our DFT code, 3 runs (97 atoms): 396 to 1,125 s each on 16 vCPUs (AMD EPYC, Intel Xeon)."]}